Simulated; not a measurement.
{"formula": "Ca3N2", "space_group": "R-3c", "property": "self-trapping of a carrier as a small polaron", "of": {"carrier": "electron"}, "method": {"name": "r²SCAN supercell at one k-point, searched from several distortions in PBEsol, with the carrier's self-interaction avoided by taking its energy from an orbital of the distorted, neutral cell and its forces from a run with a twentieth of it", "program": "VASP 6.6.1, with our DFT code for the permittivities", "known_error": "In 34 cases in oxides and halides, of which only three were free holes, it agreed with measurement on whether a carrier traps itself."}, "notes": ["A starting distortion around a single atom was calculated for Ca, and for no other element.", "The remaining notes are on the crystal's structure and ground state.", "A real form can lie above another if it is made at high pressure or temperature. DFT can also misrank two forms, as r²SCAN puts rutile above anatase, and hcp Co above bcc.", "The gap in r²SCAN is typically 20 to 30% too narrow, by our tests."], "caution": "The crystal's structure or ground state is in some doubt; see the notes after the results.", "values": {"trapping_energy_eV": 0.0}, "structure": {"cell": {"a": 6.162, "c": 16.507}, "sites": [["Ca", "18e", 0.2991, 0, 0.25], ["N", "12c", 0, 0, 0.1461]], "relaxed_in": "r²SCAN", "starting_structure": "a calculated one from the Materials Project"}, "ground_state": {"method": "r²SCAN", "program": "our DFT code", "energy_above_hull_meV_per_atom": 17, "magnetic_order": "none"}, "notes_on_the_results": {"notes": ["The supercell has 60 atoms, and its images lie 10.9 Å apart. In that cell, at one mean-value k-point, away from Γ, VASP relaxed two starting distortions with PBEsol, in which none bound the electron, and then the likeliest of them with r²SCAN. In r²SCAN, at that k-point, the undistorted cell's lowest empty orbital is 51% on Ca and 49% on N, counting only what lies within spheres about the atoms, which would miss much of it if it is s-like.", "No self-trapped electron was found. From the likeliest starting structure it spread too far to count as localised in both functionals, even when the forces that it exerts on the atoms were artificially increased. So the trapping energy is given as 0. A large polaron, wider than the cell, isn't ruled out.", "The remaining notes are on the crystal's structure and ground state.", "The crystal lies 17 meV per atom above another structure of this formula, one from the Materials Project in space group Ia-3."]}, "run_times": {"this_property": ["Our DFT code, r²SCAN single point (10 atoms, 4×4×4 k-mesh): 5 s on 4 vCPUs (Intel Xeon 6975P-C).", "Our DFT code, r²SCAN DFPT Γ-point phonons, permittivity and Born charges with their ground state (10 atoms, 5×5×5 k-mesh, further k-points of its own for the field's response): 27 s on 16 vCPUs (AMD EPYC)."]}}